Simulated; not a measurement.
{"formula": "CdSnSbP", "space_group": "I2_12_12_1", "property": "Pockels effect", "method": {"name": "r²SCAN perturbation theory for χ⁽²⁾, the Raman tensors and the Born charges, and r²SCAN+rVV10 finite displacements for the vibrations at Γ, in a clamped cell at 0 K and at low optical frequency", "program": "The DFT code, with our own scripts for combining those by Veithen, Gonze and Ghosez's formula", "known_error": "The error of these figures isn't known, since our tests against measurement counted no such run."}, "caution": "Some of these results are doubtful; see the notes after them.", "values": {"largest_r_pm_per_V": null, "largest_n3r_pm_per_V": null, "largest_n3r_over_the_permittivity_along_the_field_pm_per_V": null}, "structure": {"cell": {"a": 6.127, "b": 6.264, "c": 12.297}, "sites": [["Cd", "4c", 0, 0.25, 0.1033], ["Sn", "4c", 0, 0.25, 0.6175], ["Sb", "4a", 0.2352, 0, 0.25], ["P", "4b", 0.25, 0.5161, 0]], "relaxed_in": "r²SCAN+rVV10", "starting_structure": "a calculated one from the Open Quantum Materials Database"}, "ground_state": {"method": "r²SCAN+rVV10", "program": "dft", "energy_above_hull_meV_per_atom": 44, "magnetic_order": "none"}, "notes_on_the_results": {"notes": ["This run failed a check, so its figures are only in these notes, as calculated, and aren't given as values. In r²SCAN+rVV10 the gap is only 0.08 eV, which is too small for us to rely on a response of third order. In r²SCAN+rVV10 the least direct gap is only 0.08 eV, which is too small for us to rely on a response of third order. The program's own bound on the numerical error of its third-order response, in r²SCAN, stayed over a quarter of the largest entry on the meshes that were tried. In r²SCAN+rVV10 the gap is only 0.08 eV, which is too small for us to rely on the response to a field.", "The electrons' response keeps r²SCAN's own gap, which is about 0.1 eV on its k-mesh, though a mesh can miss the band edges. The cell is clamped, as above its acoustic resonances, so the part that a piezoelectric strain adds is left out.", "r in pm/V, with its electrons' and its ions' parts in brackets, and x, y and z along a, b and c: r₄₁ = +14.0 (+16.0, −2.08), r₅₂ = +12.4 (+14.8, −2.40), r₆₃ = +10.3 (+14.8, −4.52), and symmetry gives the rest.", "The largest coefficient for any polarisation of the light and direction of the field is 14.4 pm/V, for light polarised at θ = 50° from z and φ = 53° from x, and a field at θ = 67° from z and φ = 33° from x. The clamped permittivity along that field is 19.0.", "Of that coefficient, taken as positive, the electrons give +17.4 pm/V and the ions −2.97. The ions' largest parts come from the vibrations at 299 cm⁻¹ (−0.60 pm/V, with its kinetic energy 85% on P and 15% on Sn), 172 cm⁻¹ (−0.53 pm/V, with 67% on Sb and 27% on Sn) and 287 cm⁻¹ (−0.48 pm/V, with 82% on P and 14% on Sn).", "The electrons' refractive index n at low frequency is 4.125 for light polarised along a, 3.959 along b and 3.971 along c. A field E changes the refractive index n by −n³rE/2.", "The product n³r reaches 925 pm/V, for about the same light and field as r.", "The ratio of n³r to the clamped permittivity along the field reaches 49.6 pm/V, for light polarised at θ = 52° from z and φ = 42° from x, and a field at θ = 62° from z and φ = 50° from x. There n is 4.019, the clamped permittivity is 18.5, and r is 14.2 pm/V, of which the electrons give +17.4 pm/V and the ions −3.26. The ions' largest parts come from the vibrations at 287 cm⁻¹ (−0.78 pm/V, with its kinetic energy 82% on P and 14% on Sn) and 172 cm⁻¹ (−0.71 pm/V, with 67% on Sb and 27% on Sn).", "The k-points, the basis and the real-space grids leave an error of up to about 44% of the largest entry of χ⁽²⁾ or of the Raman tensors. That is the program's own bound, whose part from the k-points was 2 to 25 times the true error in our tests.", "Spin–orbit coupling, which this response leaves out, closes the crystal's calculated gap, and if it closes the real one these values don't hold.", "The remaining notes are on the crystal's structure and ground state.", "In r²SCAN+rVV10, a gap as narrow as this crystal's is often half the real one, or less."]}, "run_times": {"this_property": ["r²SCAN DFPT Raman tensors and χ⁽²⁾ with their ground state, 2 runs (8 atoms, 1,200-point k-mesh for the field's response in a reduced basis): 54 min (5×5×5 k-mesh) and 64 min (4×4×4 k-mesh) on 32 vCPUs (AMD EPYC).", "r²SCAN+rVV10 finite-difference Γ-point phonons with their ground state (8 atoms, 180 k-points): 6.6 min on 16 vCPUs (AMD EPYC).", "r²SCAN DFPT permittivity and Born charges with their ground state, 2 runs (8 atoms): 28 min (180 k-points, 7,488-point k-mesh for the field's response in a reduced basis) and 3.5 h (640 k-points, 7,728-point k-mesh for the field's response in a reduced basis) on 32 vCPUs.", "Together these used 192 vCPU-hours."]}}